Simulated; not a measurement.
{"property": "adsorption energy", "adsorbate": "Cl2", "adsorbate_name": "chlorine", "adsorbate_formula": "Cl2", "surface": "bare Ta(110)", "series": ["Adsorption of chlorinating gases on bare Ta(110), changing the gas", "Adsorption of Cl2 on the close-packed faces of bare metals, changing the metal"], "definition": "The energy of the slab with one adsorbate, less those of the relaxed clean slab and the free adsorbate, so that a negative one means binding. It has no zero-point, thermal or spin–orbit term.", "method": "Plane-wave PAW DFT, with a dipole correction and Gaussian smearing of 0.2 eV, extrapolated to none. r²SCAN+rVV10 relaxed the slabs at a cutoff of 570 eV with a shifted 3×3 mesh. rev-vdW-DF2, vdW-DF2 and RPBE each relaxed the lowest structure and its references again, with no search of its own (so a looser form may be lower in it) and with the slab scaled to its own lattice, at 510 eV (570 for vdW-DF2). The free adsorbate is in a box, at Γ with 0.01 eV of smearing. The DFT code's cutoffs are the middle of a smooth edge, and its single points have its search for lower electronic states. The slab's runs have no spin.", "slab": "The slab was cut from the bulk crystal, with 4 atomic layers. The lowest 2 are held at the bulk's places. Its cell has 64 Ta, and one adsorbate on one side, which is 0.81 per nm².", "search": "The learned potential PET-MAD with D3 and another learned potential proposed poses from 208 starts and 24 further moves. DFT took a few steps in 5 trials, and went on to relax 4. The search was for the whole molecule, and didn't look for its reactions, whose products may lie much lower. Starts were put in contact, so a barrier may lie between the gas and a structure here.", "known_errors": "Against 21 measured energies of atoms, CH₃, CO and NO on late transition metals, most at a higher coverage than ours, r²SCAN+rVV10 failed our check. It missed them by 0.55 eV on average (23% of their mean), always binding too strongly, and changes between like cases by 0.14 eV (38%). The other methods' errors in the energies were 20% in rev-vdW-DF2, 8% in vdW-DF2 and 8% in RPBE. For CO and NO alone r²SCAN+rVV10's error was 51%, and it put CO on another site on 4 of 5 metals where it is measured on top. None of those adsorbates had Cl. Against the RPA on its own structures, on Cu, Ru, Mo and TiN, r²SCAN+rVV10 bound molecules more strongly by 0.42 eV on average (44%, in 38 cases), and atoms and radicals by 0.45 eV (12%, in 17). rev-vdW-DF2 did so by 21% and 13%. In 70 random cases, two searches that were at least as thorough as this one differed by over 0.05 eV in five (by up to 1.2 eV, or about 50%), and in a sixth only one of them found a minimum with the molecule whole. So a lower structure is missed in a few per cent or more. In 25 cases, 1.3 to 2 times the area moved the energy by 0.02 eV on average (1%), and 0.19 at most. On ten metallic faces two more held layers moved CO's and O's energies by 0.06 eV on average (2%), and by 0.13 at most.", "outcome": "No start stayed whole when DFT relaxed it, even one that began with no bond to the surface, so there is no value for the whole adsorbate. The rest is for the lowest product of those starts or of the same at other sites, which needn't be the lowest that there is.", "energy_of_that_product_eV": {"r²SCAN+rVV10": -7.43, "rev-vdW-DF2": -6.66, "vdW-DF2": -6.13, "RPBE": -5.88}, "agreement": "The 4 functionals agree on the sign. They span 1.55 eV, or 21% of r²SCAN+rVV10's value.", "in_r²SCAN+rVV10": {"geometry": {"about": "A bond here is a distance within 0.4 Å of the sum of two covalent radii, or 0.3 Å with H.", "binding": "It is split into 2 × Cl (bonded to the surface's Ta). Within the adsorbate 1 Cl–Cl bond opened.", "bonds_to_the_surface": {"adsorbate Cl to surface Ta": {"ang": [2.55, 2.55, 2.55, 2.55, 2.65, 2.65], "bond_index_ICOBI": [0.36, 0.36, 0.36, 0.36, 0.27, 0.27]}}, "height_of_its_lowest_Cl_over_the_outermost_Ta_ang": 1.85, "largest_move_in_the_slab_but_for_H_ang": {"Ta": 0.13}, "shortest_distance_to_its_periodic_images_ang": 7.79}, "rVV10's_term_within_the_whole_eV": -0.33, "bader_charges_e": {"net_on_the_adsorbate's_atoms": -1.45, "at_its_closest_bonds_before_and_after": {"adsorbate Cl": [0.0, -0.72], "surface Ta": [-0.13, 0.08]}}, "dipole_of_the_free_adsorbate_debye": 0.0, "work_function_clean_and_covered_eV": [4.98, 4.73], "d_band_centre_of_the_clean_site_from_the_fermi_level_eV": {"Ta": 1.24}, "structure": {"about": "In Å, from the slab's nearest atom, with z along the outward normal.", "cell_ang": [[11.41, 0.0, 0.0], [-3.803, 10.757, 0.0], [0.0, 0.0, 24.0]], "adsorbate": ["Cl 4.23 1.13 1.81", "Cl 0.59 1.69 1.81"], "nearest_atoms_of_the_slab": ["Ta 0.00 0.00 0.00", "Ta 4.82 2.82 0.00", "Ta 1.95 2.87 0.01", "Ta 2.86 -0.05 0.01", "Ta 5.78 0.00 -0.02", "Ta -0.96 2.81 -0.02", "Ta 0.99 1.42 -2.23", "Ta 3.83 1.40 -2.23", "Ta 3.86 -2.64 -0.07", "Ta 0.96 5.46 -0.07"]}}, "as_the_other_functionals_relaxed_it": {"rev-vdW-DF2": {"lattice_longer_by_percent": 0.2, "bond_from_its_Cl_to_Ta_ang": 2.57}, "vdW-DF2": {"lattice_longer_by_percent": 2.7, "bond_from_its_Cl_to_Ta_ang": 2.67}, "RPBE": {"lattice_longer_by_percent": 1.4, "bond_from_its_Cl_to_Ta_ang": 2.61}}, "orbital_levels_from_the_vacuum_eV": {"about": "An empty level within 1.2 eV of the vacuum is left out.", "r²SCAN+rVV10": {"free_adsorbate": {"highest_filled": -7.58, "lowest_empty": -4.12}}}, "runs_below": "They are those on the slab with its adsorbate, and any that ran out of memory. The references' had like inputs, and are left out with their warnings. The first steps were stopped after six on purpose, which the DFT code can call a failure.", "run_times": ["relaxations with a learned potential, and not DFT (66 atoms): 19 s on one shared H100.", "search for poses with the learned potential PET-MAD-S 1.6.0 and D3 (66 atoms): 225 s on 16 vCPUs (AMD EPYC).", "run in the DFT code that needed more memory, 11 runs: 252 to 1,066 s each on 8 vCPUs (AMD EPYC, Intel Xeon).", "r²SCAN+rVV10 first steps from several poses in the DFT code, 2 runs (66 atoms): 795 to 1,548 s each on 16 vCPUs (Intel Xeon).", "r²SCAN+rVV10 relaxation, 4 runs (66 atoms): 149 to 1,794 s each on 16 vCPUs (AMD EPYC, Intel Xeon).", "r²SCAN+rVV10 single point (66 atoms): 654 s on 16 vCPUs (AMD EPYC).", "rev-vdW-DF2 relaxation (66 atoms): 371 s on 8 vCPUs (AMD EPYC).", "rev-vdW-DF2 single point (66 atoms): 178 s on 8 vCPUs (AMD EPYC).", "vdW-DF2 relaxation (66 atoms): 369 s on 16 vCPUs (Intel Xeon).", "vdW-DF2 single point (66 atoms): 290 s on 8 vCPUs (AMD EPYC).", "RPBE relaxation (66 atoms): 373 s on 8 vCPUs (AMD EPYC).", "RPBE single point (66 atoms): 554 s on 8 vCPUs (Intel Xeon)."]}